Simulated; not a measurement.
{"material": "amorphous SiO₂/largely crystalline HfO₂ with an oxide layer of 75% Na and 25% Dy", "family": "dipole layers between amorphous silica and largely crystalline hafnia", "design": {"dopant": "Na", "codopant": "Dy", "share": 25}, "added_cations_1e14_per_cm2": {"Dy": 1.81, "Na": 5.44}, "method": "Learned potentials made this structure. NEP89 quenched the two films, and PET-MAD relaxed them, and then, with every mass set to 25 u, melted the middle of the stack at 5000 K, held it at 3200 K for 4.5 ps, cooled it to 1400 K in 9 ps and then to 100 K, and relaxed it. r²SCAN in our DFT code at 500 eV (PAW, Γ point, dipole correction) then relaxed it for up to 12 steps, towards 0.12 eV/Å. Atoms tagged 0 stayed where the potentials put them, and those tagged 2 moved as one body. The undoped stacks' and crystalline oxides' values were calculated beforehand in our DFT code, with the same PAW files. A threshold shift is the vacuum step of a blank, which is the same stack with a layer of HfO₂, less this stack's. The learned potential is poor for open 4f shells, so it melted Y in place of Dy, and only the DFT relaxation tells the two apart. There Dy is trivalent, with its 4f electrons held in the core, so their levels are left out of the gap.", "check_against_measurements": "This method missed its check: for six elements, differences between mean shifts were 0.32 V off, where 0.25 was allowed and predicting no change gives 0.44. That supports a large change's direction, and not its size. The other quantities are unchecked. Measured with Dy alone, in other stacks: about −0.25 V from a 1 nm cap, of which an unknown share reached the interface (Van Elshocht et al., Journal of Vacuum Science and Technology B 27, 209, 2009). No measured shift was compared for Na.", "limits": "There is no silicon channel, gate metal or fixed charge, and the layer was put at the interface by hand. The potentials have no explicit long-range electrostatics. PET-MAD's energies favour large dipoles more than r²SCAN's do, so it probably exaggerates differences between layers. The slab's free faces can set its gap. The melt's height is fixed by an assumed volume for each oxide, which the added thickness mostly repeats.", "note": "This is one small glass. Its step scatters from glass to glass by 0.6 to 1.2 V, depending on the layer, so only the mean of many is a prediction. A state's shares are as our DFT code divides it among the atoms, and another division would give other shares.", "caution": "Some of these results are doubtful; see the notes after them.", "zero_of_the_shifts": "The blank only adds HfO₂ to HfO₂, which should shift nothing, yet its vacuum step lies 0.26 ± 0.05 V from that of the stack with no layer, for an unknown cause. So the zero of these shifts is unsure by about that much, and those from the blank were mostly more negative than the measured ones.", "threshold_shift_of_all_cells_V": {"mean": -1.34, "standard_error": 0.082, "cells": 127, "mean_from_the_stack_with_no_layer": -1.087}, "r2SCAN": {"vacuum_step_hafnia_less_silica_eV": -0.685, "slab_gap_eV": 4.44, "highest_filled_state_shares": {"O": 0.95, "Si": 0.0, "Hf": 0.04, "Na": 0.0, "Dy": 0.0}, "lowest_empty_state_shares": {"O": 0.51, "Si": 0.03, "Hf": 0.4, "Na": 0.06, "Dy": 0.01}, "threshold_shift_V": -0.605, "largest_force_left_eV_per_angstrom": 0.106, "dopants": {"Dy": {"effective_coordination_number": 6.68, "oxygen_bond_angstrom": 2.296, "share_of_its_oxygens_on_Si": 0.08, "share_of_its_oxygens_on_Hf": 0.92}, "Na": {"effective_coordination_number": 3.72, "oxygen_bond_angstrom": 2.36, "share_of_its_oxygens_on_Si": 0.45, "share_of_its_oxygens_on_Hf": 0.6}}, "Si_O_Si_bridges": 44, "oxygens_on_one_Si": 8, "O_O_bonds": 0}, "structure_from_the_learned_potentials": {"cell_angstrom": [10.5, 10.5, 29.0], "elements": "O Si O Si O O O Si Si Si Si O O O O O O O Si O O O O O O O O Si Si O O O Si Si Si Si O O O O O Si O Si Si O O Si O O O Si Si Si O O Si O O O O O O O O O O Si Si O O Si O O O Hf Hf O O O O Hf Hf O O Hf O O O Hf Hf O Hf O O O O O O Hf Hf Hf O Hf Hf O O O O O O O O O Hf Hf Hf O O O O Hf Hf O O O Hf O O Hf O Hf Hf O Hf O O O O Hf O O O O Na O O O O Dy Na Na Na Na Dy O O Na", "tags": "00011100100010000111001100100010110000110000111000011111110011111011111012211122112222122111112111222211121111111112222122222211112121212212222211111111111111", "positions_angstrom": [[5.39, 8.342, 6.087], [2.246, 3.444, 6.17], [2.34, 6.485, 8.154], [3.418, 8.913, 11.157], [9.21, 5.32, 10.922], [6.304, 8.964, 13.724], [1.194, 2.421, 5.453], [0.856, 8.887, 6.669], [7.966, 4.542, 10.298], [4.861, 2.137, 6.785], [2.404, 6.354, 6.525], [0.125, 1.775, 7.778], [10.161, 9.766, 10.325], [1.341, 10.381, 6.231], [5.27, 7.155, 8.402], [6.27, 3.005, 6.797], [5.158, 4.375, 8.645], [4.278, 3.211, 10.897], [0.822, 0.318, 10.919], [4.45, 7.557, 14.986], [3.773, 2.955, 5.878], [7.704, 4.504, 8.681], [8.837, 9.885, 14.007], [5.31, 6.728, 12.571], [3.962, 6.274, 6.157], [1.108, 8.76, 8.266], [2.597, 7.714, 10.391], [6.443, 4.4, 7.65], [5.823, 9.786, 6.7], [7.312, 9.922, 6.111], [7.914, 0.376, 10.803], [1.628, 7.661, 5.93], [6.399, 5.57, 12.439], [7.161, 1.771, 10.995], [0.986, 2.712, 8.758], [5.941, 8.342, 9.258], [6.418, 5.698, 6.658], [5.719, 9.681, 8.329], [2.309, 10.116, 11.054], [0.172, 0.724, 12.37], [4.353, 1.982, 8.336], [0.433, 1.247, 6.274], [5.031, 0.62, 6.227], [8.786, 10.09, 6.664], [9.655, 0.778, 13.688], [4.907, 8.754, 10.468], [3.767, 8.765, 12.723], [1.553, 7.498, 9.168], [9.752, 8.802, 6.401], [9.444, 0.815, 5.812], [1.853, 4.984, 5.835], [4.866, 2.796, 12.44], [0.267, 5.178, 10.462], [4.97, 8.006, 13.574], [6.047, 1.684, 12.176], [3.81, 2.48, 13.536], [7.451, 9.427, 14.829], [6.363, 2.153, 9.648], [0.121, 3.906, 9.405], [8.699, 10.322, 8.279], [7.534, 8.469, 9.742], [6.655, 5.366, 10.85], [7.696, 5.622, 13.371], [0.326, 6.633, 9.682], [1.217, 1.643, 10.017], [2.088, 3.343, 7.769], [1.437, 4.934, 11.481], [8.593, 9.792, 9.797], [4.975, 2.939, 9.451], [8.09, 3.105, 11.102], [6.901, 0.168, 15.706], [5.295, 6.881, 6.8], [1.607, 3.812, 16.072], [7.794, 0.565, 23.543], [7.466, 9.315, 21.73], [4.732, 5.801, 19.386], [7.806, 3.775, 14.222], [0.621, 7.569, 19.847], [10.234, 0.57, 23.492], [4.937, 9.321, 21.534], [3.282, 9.314, 17.828], [2.159, 4.127, 18.006], [1.103, 4.065, 22.019], [2.543, 4.064, 23.545], [4.984, 7.57, 23.492], [8.939, 5.815, 23.119], [6.057, 4.117, 19.846], [7.794, 4.065, 23.547], [2.216, 2.315, 21.731], [9.93, 2.35, 19.395], [7.134, 7.588, 17.762], [3.34, 2.187, 17.754], [10.435, 2.732, 16.105], [6.065, 0.493, 19.874], [2.544, 0.564, 23.545], [0.157, 1.178, 14.923], [8.896, 0.673, 19.516], [0.907, 0.61, 19.914], [7.466, 2.316, 21.731], [3.688, 5.814, 23.12], [3.689, 9.313, 23.118], [6.353, 4.066, 22.02], [3.478, 7.56, 19.724], [10.003, 5.684, 19.383], [10.046, 9.482, 19.463], [2.216, 9.315, 21.73], [3.595, 4.052, 19.486], [6.102, 7.543, 19.822], [8.849, 4.022, 19.553], [0.89, 4.085, 19.75], [3.272, 5.905, 17.768], [5.908, 9.228, 17.811], [7.737, 8.134, 15.841], [5.922, 5.914, 17.734], [4.758, 2.308, 19.386], [1.102, 0.565, 22.019], [8.94, 2.316, 23.12], [10.234, 4.07, 23.489], [10.188, 2.322, 21.535], [8.483, 8.838, 18.53], [7.794, 7.565, 23.544], [1.104, 7.565, 22.017], [8.939, 9.315, 23.119], [2.543, 7.564, 23.543], [10.188, 9.324, 21.533], [10.187, 5.824, 21.533], [4.753, 9.302, 19.443], [8.6, 2.013, 13.61], [0.805, 5.902, 17.863], [2.09, 7.586, 18.308], [2.216, 5.814, 21.73], [2.202, 0.546, 18.322], [6.353, 7.565, 22.019], [6.037, 2.247, 17.881], [6.353, 0.564, 22.018], [9.389, 4.234, 15.29], [7.466, 5.814, 21.733], [10.235, 7.57, 23.49], [3.572, 0.545, 19.734], [3.689, 2.314, 23.121], [4.938, 2.321, 21.536], [4.984, 4.069, 23.491], [4.984, 0.567, 23.491], [4.937, 5.824, 21.535], [9.499, 6.466, 15.786], [5.771, 4.113, 12.938], [8.582, 6.13, 18.02], [8.873, 2.393, 17.451], [0.838, 2.179, 17.912], [7.298, 4.086, 17.866], [4.64, 9.463, 16.015], [5.0, 2.204, 15.705], [3.522, 5.54, 10.557], [1.816, 3.488, 13.199], [7.344, 0.495, 17.913], [0.84, 9.361, 17.933], [6.587, 3.859, 15.683], [4.702, 5.587, 15.824]]}, "structure_after_r2SCAN": {"cell_angstrom": [10.5, 10.5, 29.0], "elements": "O Si O Si O O O Si Si Si Si O O O O O O O Si O O O O O O O O Si Si O O O Si Si Si Si O O O O O Si O Si Si O O Si O O O Si Si Si O O Si O O O O O O O O O O Si Si O O Si O O O Hf Hf O O O O Hf Hf O O Hf O O O Hf Hf O Hf O O O O O O Hf Hf Hf O Hf Hf O O O O O O O O O Hf Hf Hf O O O O Hf Hf O O O Hf O O Hf O Hf Hf O Hf O O O O Hf O O O O Na O O O O Dy Na Na Na Na Dy O O Na", "tags": "00011100100010000111001100100010110000110000111000011111110011111011111012211122112222122111112111222211121111111112222122222211112121212212222211111111111111", "positions_angstrom": [[5.39, 8.342, 6.087], [2.246, 3.444, 6.17], [2.34, 6.485, 8.154], [3.415, 8.91, 11.129], [9.193, 5.332, 10.905], [6.307, 8.847, 13.553], [1.194, 2.421, 5.453], [0.856, 8.887, 6.669], [7.933, 4.573, 10.298], [4.861, 2.137, 6.785], [2.404, 6.354, 6.525], [0.125, 1.775, 7.778], [10.173, 9.744, 10.29], [1.341, 10.381, 6.231], [5.27, 7.155, 8.402], [6.27, 3.005, 6.797], [5.158, 4.375, 8.645], [4.232, 3.165, 10.863], [0.839, 0.303, 10.863], [4.441, 7.543, 14.935], [3.773, 2.955, 5.878], [7.704, 4.504, 8.681], [8.844, 9.757, 13.79], [5.155, 6.644, 12.511], [3.962, 6.274, 6.157], [1.108, 8.76, 8.266], [2.59, 7.7, 10.395], [6.443, 4.4, 7.65], [5.823, 9.786, 6.7], [7.312, 9.922, 6.111], [7.948, 0.414, 10.782], [1.628, 7.661, 5.93], [6.314, 5.544, 12.39], [7.154, 1.782, 11.0], [0.986, 2.712, 8.758], [5.941, 8.342, 9.258], [6.418, 5.698, 6.658], [5.719, 9.681, 8.329], [2.332, 10.118, 10.972], [0.199, 0.692, 12.302], [4.353, 1.982, 8.336], [0.433, 1.247, 6.274], [5.031, 0.62, 6.227], [8.786, 10.09, 6.664], [9.653, 0.668, 13.579], [4.906, 8.75, 10.461], [3.727, 8.761, 12.698], [1.553, 7.498, 9.168], [9.752, 8.802, 6.401], [9.444, 0.815, 5.812], [1.853, 4.984, 5.835], [4.815, 2.747, 12.396], [0.251, 5.179, 10.461], [4.927, 7.958, 13.504], [6.01, 1.645, 12.147], [3.767, 2.408, 13.486], [7.477, 9.311, 14.637], [6.375, 2.174, 9.641], [0.121, 3.906, 9.405], [8.699, 10.322, 8.279], [7.532, 8.481, 9.747], [6.617, 5.406, 10.802], [7.603, 5.62, 13.316], [0.327, 6.629, 9.679], [1.231, 1.64, 9.991], [2.088, 3.343, 7.769], [1.4, 4.938, 11.507], [8.598, 9.795, 9.794], [4.976, 2.939, 9.44], [8.023, 3.16, 11.167], [6.947, 0.059, 15.505], [5.295, 6.881, 6.8], [1.648, 3.696, 15.817], [7.868, 0.471, 23.306], [7.54, 9.221, 21.492], [4.8, 5.702, 19.148], [7.848, 3.72, 14.051], [0.707, 7.471, 19.598], [10.308, 0.476, 23.255], [5.011, 9.227, 21.296], [3.357, 9.225, 17.612], [2.222, 4.035, 17.758], [1.177, 3.971, 21.781], [2.617, 3.97, 23.307], [5.058, 7.476, 23.254], [9.013, 5.721, 22.881], [6.128, 4.029, 19.615], [7.868, 3.971, 23.31], [2.29, 2.221, 21.493], [10.002, 2.255, 19.178], [7.198, 7.496, 17.551], [3.422, 2.08, 17.49], [10.462, 2.63, 15.91], [6.138, 0.394, 19.64], [2.618, 0.47, 23.307], [0.139, 0.996, 14.841], [8.98, 0.575, 19.294], [0.985, 0.516, 19.674], [7.54, 2.222, 21.494], [3.762, 5.72, 22.882], [3.763, 9.22, 22.881], [6.427, 3.972, 21.782], [3.544, 7.457, 19.482], [10.09, 5.589, 19.156], [10.126, 9.385, 19.222], [2.29, 9.221, 21.493], [3.664, 3.949, 19.225], [6.168, 7.448, 19.588], [8.934, 3.936, 19.343], [0.973, 3.999, 19.515], [3.348, 5.803, 17.522], [5.983, 9.142, 17.596], [7.781, 8.022, 15.631], [6.0, 5.817, 17.511], [4.824, 2.212, 19.152], [1.176, 0.471, 21.782], [9.014, 2.222, 22.883], [10.308, 3.976, 23.251], [10.262, 2.228, 21.297], [8.552, 8.749, 18.312], [7.868, 7.471, 23.306], [1.178, 7.471, 21.779], [9.013, 9.221, 22.882], [2.617, 7.47, 23.305], [10.262, 9.23, 21.295], [10.261, 5.73, 21.296], [4.82, 9.211, 19.211], [8.611, 1.905, 13.503], [0.872, 5.795, 17.608], [2.178, 7.491, 18.056], [2.29, 5.72, 21.492], [2.274, 0.457, 18.082], [6.427, 7.471, 21.781], [6.116, 2.155, 17.674], [6.427, 0.47, 21.78], [9.442, 4.153, 15.083], [7.54, 5.72, 21.495], [10.309, 7.476, 23.252], [3.636, 0.461, 19.497], [3.763, 2.22, 22.883], [5.012, 2.227, 21.298], [5.058, 3.975, 23.254], [5.058, 0.473, 23.253], [5.011, 5.73, 21.297], [9.65, 6.395, 15.63], [5.689, 4.085, 12.848], [8.652, 6.046, 17.818], [8.929, 2.308, 17.255], [0.911, 2.107, 17.69], [7.378, 4.002, 17.678], [4.719, 9.527, 15.836], [4.992, 2.159, 15.588], [3.478, 5.532, 10.743], [1.847, 3.601, 13.331], [7.418, 0.406, 17.711], [0.909, 9.274, 17.685], [6.645, 3.753, 15.502], [4.801, 5.504, 15.628]]}, "notes_on_the_results": {"known_limit": "Where our DFT code holds a lanthanide's 4f shell in the core, it uses pslibrary's PAW files with an added f projector. That projector was set by agreement with VASP, so a repeat in VASP isn't wholly independent. "}, "run_times": ["melt and quench of 2 cells with the learned potential PET-MAD, 64 runs (158 atoms): 2,603 to 5,170 s each on 4 vCPUs (AMD EPYC, Intel Xeon).", "r²SCAN relaxation in our DFT code, 127 runs (158 atoms): 119 to 779 s each on 16 vCPUs (AMD EPYC, Intel Xeon).", "HSE06 single point in our DFT code, 4 runs (158 atoms): 431 to 1,361 s each on 16 vCPUs (AMD EPYC, Intel Xeon)."]}